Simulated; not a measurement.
{"formula": "KTiS2", "space_group": "R3m", "property": "orbital make-up of the electronic states", "method": {"name": "r²SCAN, with Löwdin's projections of the states", "program": "our DFT code", "known_error": "In our tests on 61 crystals, our DFT code and VASP agreed within 0.05 eV on a centre and 1 point on a share nine times in ten, but another choice of orbitals often changes a share by 10 to 60% of itself, and typically moves a centre by 0.1 eV, or by 0.3 for an early metal's d and 0.7 for a metal's p."}, "notes": ["Our DFT code projects the states on free atoms' orbitals, made orthogonal by Löwdin's method, and our own script averages over energy, so counts and shares are approximate.", "A shell's centre is the mean energy of the middle 80% of its filled states, over all its element's atoms, and its marks are the means around their 10% and 90% points. Its count includes its share of the bonds, so a formally empty shell has one too.", "Energies are from the Fermi level, and states are counted down to −17 eV. A shell may have gaps between its marks, so its centre is a mean and needn't be a level. Weight in a distant band can pull a mark far out, and the centre too.", "Densities of states are of both spins, and are converged to about 5%, except beside narrow peaks and in dips. Those at the Fermi level are averaged over about 0.1 eV, so beside a steep edge they take in its tail.", "The empty d shell of K isn't projected on, though those of Ca, Sr and Ba are. So the other atoms' figures take in part of that weight, and can read up to about a fifth higher than they would beside one of those three.", "The rest of the states lies in shells that aren't named, such as most elements' outer s, or in no orbital, as between the atoms. Most metals' empty p shells aren't projected on, so their neighbours' counts and shares take in part of that weight.", "The remaining notes are on the crystal's structure and ground state.", "A real form can lie above another if it is made at high pressure or temperature. DFT can also misrank two forms, as r²SCAN puts rutile above anatase, and hcp Co above bcc.", "Without a U, r²SCAN can turn an insulating sulfide or selenide with moments into a metal, as r²SCAN did GaV₄S₈ in our tests, though most such metals had no gap in HSE06 either.", "r²SCAN can give a metal moments that are too large, or that the real one lacks, and can choose the wrong order."], "caution": "The crystal's structure or ground state is in some doubt; see the notes after the results.", "values": {"filled_shells": {"K 3p": {"electrons_per_atom": 6.0, "centre_eV": -15.39, "lower_mark_eV": -15.7, "upper_mark_eV": -14.9}, "Ti 3d": {"electrons_per_atom": 2.6, "centre_eV": -2.93, "lower_mark_eV": null, "upper_mark_eV": -0.2}, "S 3p": {"electrons_per_atom": 4.9, "centre_eV": -3.89, "lower_mark_eV": -5.3, "upper_mark_eV": -2.5}}, "states_at_the_fermi_level_per_eV_per_atom": 0.29, "mean_states_per_eV_per_atom_in_ranges_from_the_fermi_level": {"−1.5 to 0 eV": 0.17, "−0.3 to 0 eV": 0.34, "0 to 0.3 eV": 0.32, "0 to 1.5 eV": 0.58}, "shares_at_the_fermi_level_percent": {"Ti 3d": 83, "S 3p": 13, "the rest": 3}, "states_at_the_fermi_level_per_eV_per_atom_of_its_element": {"Ti 3d": 0.96, "S 3p": 0.076}}, "structure": {"cell": {"a": 3.639, "c": 22.005}, "sites": [["K", "3a", 0, 0, 0], ["Ti", "3a", 0, 0, 0.1689], ["S", "3a", 0, 0, 0.5646], ["S", "3a", 0, 0, 0.7725]], "relaxed_in": "r²SCAN", "starting_structure": "a calculated one from the Materials Project"}, "ground_state": {"method": "r²SCAN", "program": "our DFT code", "energy_above_hull_meV_per_atom": 48, "magnetic_order": "ferromagnetic", "kind_of_order_is_decided_in_this_method": false}, "notes_on_the_results": {"notes": ["Part of Ti 3d lies far down, among the s bands, which pull its lower mark down to −7.4 eV, so that isn't given as a value.", "Within 1.5 eV of the Fermi level the density of states, per eV and atom and averaged over about 0.1 eV, is highest (1.13) at +0.75 eV. It stays above half of that from +0.28 to +0.93 eV. Unaveraged, it is under 0.002, as in a gap or a very light band, from about −1.61 to −0.81 eV.", "The remaining notes are on the crystal's structure and ground state.", "Another structure of this formula, one from the Materials Project in space group R-3m, lies 14 meV per atom below the crystal.", "The magnetic order is undecided, since the lowest states are too close to rank with confidence.", "The Ti ions lie on a symmetry axis and, by a rough count from the net moment, may have their d level partly filled, and no run started from a Jahn–Teller distortion that alternates from ion to ion. So r²SCAN could have missed a gap that needs such a distortion, or an order of the orbitals or charges."]}, "run_times": {"this_property": ["Our DFT code, r²SCAN single point with density of states (4 atoms, 11×11×11 k-mesh, 21×21×21 k-mesh for the density of states, spin-polarised): 40 s on 16 vCPUs (AMD EPYC)."]}}